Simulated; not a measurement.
{"formula": "AuSb3", "space_group": "Cmmm", "property": "plasma frequency and Fermi velocity", "method": {"name": "r²SCAN+rVV10", "program": "The DFT code and BoltzTraP2 26.3.1", "known_error": "In our tests on 28 metals, its plasma frequencies missed the measured ones by 13% in the median and were mostly too high, most of all in the magnets Fe and FeSn, at 1.7 and 2.6 times the measured."}, "notes": ["BoltzTraP2 interpolated the bands from 2253 irreducible k-points. The sums over the Fermi surface are at 300 K, without spin–orbit coupling. The plasma frequency is Drude's, unscreened. All electrons are taken to have one mean free path λ, which isn't calculated. Correlations that make electrons heavier are left out."], "caution": "The crystal's structure or ground state is in some doubt; see the notes after the results.", "structure": {"cell": {"a": 5.881, "b": 8.298, "c": 4.166}, "sites": [["Au", "2a", 0, 0, 0], ["Sb", "2b", 0.5, 0, 0], ["Sb", "4j", 0, 0.2274, 0.5]], "relaxed_in": "r²SCAN+rVV10", "starting_structure": "a calculated one from the Alexandria database"}, "values": {"plasma_frequency_eV": 8.88, "rms_fermi_velocity_1e5_m_per_s": 12.9, "resistivity_times_mean_free_path_1e-16_ohm_m2": 8.42, "lowest_plasma_frequency_eV": 8.17, "highest_plasma_frequency_eV": 9.39, "resistivity_times_mean_free_path_along_best_axis_1e-16_ohm_m2": 7.67, "resistivity_times_mean_free_path_along_worst_axis_1e-16_ohm_m2": 9.58}, "ground_state": {"method": "r²SCAN+rVV10", "program": "dft", "energy_above_hull_meV_per_atom": 51, "magnetic_order": "none"}, "notes_on_the_results": {"notes": ["The plasma frequency is 9.39 eV along b, 9.02 along c and 8.17 along a, with a root mean square of 8.88. On their own k-mesh, these sums have 0.46 states per eV and atom at the Fermi level.", "The resistivity times λ is 7.67 × 10⁻¹⁶ Ω m² along b, 8.24 along c and 9.58 along a, with a harmonic mean of 8.42.", "The remaining notes are on the crystal's structure and ground state.", "Another structure of this formula, one from Alexandria in space group R-3m, lies 9 meV per atom below the crystal."]}, "run_times": {"this_property": ["r²SCAN+rVV10 single point with band energies (4 atoms, 420 k-points, bands at 135 k-points): 16 s on 4 vCPUs (Intel Xeon).", "r²SCAN+rVV10 single point with band energies, 6 runs (4 atoms, 420 k-points): from 8 s (bands at 320 k-points) to 23 s (bands at 2,253 k-points) on 16 vCPUs (Intel Xeon), summing to 72 s.", "BoltzTraP2, band interpolation and Boltzmann transport, 4 runs (4 atoms, 4 bands): from 8 s (135 irreducible k-points) to 28 s (2,253 irreducible k-points) on 4 vCPUs (AMD EPYC), summing to 53 s.", "Together these used 24 vCPU-minutes."]}}